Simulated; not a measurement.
{"material": "CuAu(101) on OsB₂(210) (ruthenium diboride structure)", "family": "metal films on borides", "design": {"metal": "CuAu(101)", "substrate": "OsB2(210)"}, "interface": "CuAu(101) on OsB₂(210) (ruthenium diboride structure)", "metal_structure": "L1₀", "model": "A clean film on a clean face, at 0 K. It is strained to a common cell with at least six of its atoms to a layer, and never to a smaller one or a multiple of that, even where the two lattices match, so it usually meets the face at many different sites. The work of adhesion is the work to part them, or twice the metal's surface energy if that is less. The contact angle follows from it by the Young–Dupré equation.", "method": "r²SCAN+rVV10 with PAW at 450 eV, in the DFT code. The learned potential PET-MAD searched for the face's reconstruction and the film's placing, and DFT relaxed the lowest that it found, with the ceramic's lower half held and the film's outer layers rigid. There is no dipole correction. Each material's crystal and surface energy, and an insulator's band edges, were calculated once beforehand, and aren't among this design's timed runs.", "check_against_measurements": {"summary": "The work of adhesion was compared with published wetting, mostly read at second hand (Samsonov 1973, Passerone 2006 and 2007, and others). Nearly all is of liquid drops, whose works were divided by 0.78, the median ratio of the liquids' measured tensions to the calculated surface energies. On 18 pairs, changes were 1.21 J/m² off, against 1.36 for predicting none. All 18 were calculated to wet fully, though 13 were measured at over 90°, perhaps on oxidised faces. Each value is then twice the metal's surface energy, whatever the substrate. With one disputed pair, Cu on TiB₂, the method is no better than predicting no change. The height is unchecked. Those pairs are all on TiB₂, ZrB₂ and HfB₂, so the other borides are unchecked, as are films of Sb, Bi and compounds.", "properties": {"work of adhesion": {"bar": "missed, with an error in a change of 1.21 J/m² where at most 0.45 was allowed, and 55% of signs right where 80% were needed", "least_change_taken_as_resolved": "1.3 J/m²"}}}, "warnings": ["The film is perfectly ordered, and none of its elements is let gather at a face. Its contact angle is only formal."], "work_of_adhesion_J_per_m2": 2.66, "work_to_part_J_per_m2": 2.66, "work_to_part_before_sides_relax_J_per_m2": 3.19, "work_to_part_by_PET_MAD_J_per_m2": 1.9, "given_back_as_sides_relax_J_per_m2": {"film": 0.37, "ceramic": 0.16}, "contact_angle_degrees": 27, "metal_surface_energy_J_per_m2": 1.41, "ceramic_surface_energy_mean_of_both_faces_J_per_m2": 2.79, "first_layer_above_highest_ceramic_atom_angstrom": 1.31, "first_layer_to_nearest_ceramic_atom": {"Au–B": {"least_angstrom": 2.17, "mean_angstrom": 2.49, "film_atoms": 9, "film_atoms_near_the_least": 5, "near_means_within_angstrom": 0.35}, "Au–Os": {"least_angstrom": 2.72, "mean_angstrom": 2.94, "film_atoms": 9, "film_atoms_near_the_least": 6, "near_means_within_angstrom": 0.35}, "Cu–B": {"least_angstrom": 2.06, "mean_angstrom": 2.22, "film_atoms": 9, "film_atoms_near_the_least": 8, "near_means_within_angstrom": 0.35}, "Cu–Os": {"least_angstrom": 2.54, "mean_angstrom": 2.69, "film_atoms": 9, "film_atoms_near_the_least": 9, "near_means_within_angstrom": 0.35}}, "in_the_top_angstrom_of_a_cell_of_the_bare_face": "3 B and 2 Os", "area_angstrom2": 119.4, "film_principal_strains": [0.0562, -0.0266], "angle_as_laid_between_film_shortest_in_plane_bond_and_face_shortest_repeat_degrees": 38.7, "k_mesh": [3, 2, 1], "crystals": ["OsB₂ is indexed in Pmmn, with a = 2.871 Å, b = 4.674 Å, c = 4.071 Å, as DFT relaxed it. It started from the Crystallography Open Database's entry 1510804, which PET-MAD relaxed first.", "CuAu is indexed in P4/mmm, with a = 2.845 Å, c = 3.533 Å, as DFT relaxed it. It started from the Crystallography Open Database's entry 9004223, which PET-MAD relaxed first."], "structure_relaxed_by_PET_MAD": {"cell_angstrom": [[-9.779, 0.0, 0.0], [0.0, -12.214, 0.0], [0.0, 0.0, 27.116]], "elements": ["B", "B", "B", "Os", "Os", "Os", "B", "B", "B", "B", "B", "B", "Os", "Os", "Os", "B", "B", "B", "B", "B", "B", "Os", "Os", "Os", "B", "B", "B", "B", "B", "B", "Os", "Os", "Os", "B", "B", "B", "B", "B", "B", "Os", "Os", "Os", "B", "B", "B", "B", "B", "B", "Os", "Os", "Os", "B", "B", "B", "B", "B", "B", "Os", "Os", "Os", "B", "B", "B", "B", "B", "B", "Os", "Os", "Os", "B", "B", "B", "B", "B", "B", "Os", "Os", "Os", "B", "B", "B", "B", "B", "B", "Os", "Os", "Os", "B", "B", "B", "B", "B", "B", "Os", "Os", "Os", "B", "B", "B", "B", "B", "B", "Os", "Os", "Os", "B", "B", "B", "Cu", "Cu", "Cu", "Cu", "Cu", "Cu", "Cu", "Cu", "Cu", "Au", "Au", "Au", "Au", "Au", "Au", "Au", "Au", "Au", "Cu", "Cu", "Cu", "Cu", "Cu", "Cu", "Cu", "Cu", "Cu", "Au", "Au", "Au", "Au", "Au", "Au", "Au", "Au", "Au", "Cu", "Cu", "Cu", "Cu", "Cu", "Cu", "Cu", "Cu", "Cu", "Au", "Au", "Au", "Au", "Au", "Au", "Au", "Au", "Au", "Cu", "Cu", "Cu", "Cu", "Cu", "Cu", "Cu", "Cu", "Cu", "Au", "Au", "Au", "Au", "Au", "Au", "Au", "Au", "Au"], "positions_angstrom": [[-8.04, -6.596, 5.5], [-8.04, -2.525, 5.5], [-8.04, -10.668, 5.5], [-8.819, -4.596, 5.911], [-8.819, -0.524, 5.911], [-8.819, -8.667, 5.911], [-9.694, -6.579, 5.973], [-9.694, -2.508, 5.973], [-9.694, -10.651, 5.973], [-5.363, -5.528, 6.166], [-5.363, -1.457, 6.166], [-5.363, -9.6, 6.166], [-6.279, -7.491, 6.41], [-6.279, -3.419, 6.41], [-6.279, -11.562, 6.41], [-7.074, -5.504, 6.522], [-7.074, -1.433, 6.522], [-7.074, -9.576, 6.522], [-2.782, -6.61, 6.831], [-2.782, -2.539, 6.831], [-2.782, -10.682, 6.831], [-3.68, -4.656, 7.118], [-3.68, -0.584, 7.118], [-3.68, -8.727, 7.118], [-4.489, -6.652, 7.223], [-4.489, -2.581, 7.223], [-4.489, -10.723, 7.223], [-0.12, -5.504, 7.437], [-0.12, -1.433, 7.437], [-0.12, -9.575, 7.437], [-1.039, -7.497, 7.566], [-1.039, -3.426, 7.566], [-1.039, -11.568, 7.566], [-1.864, -5.505, 7.938], [-1.864, -1.434, 7.938], [-1.864, -9.576, 7.938], [-7.213, -6.662, 8.157], [-7.213, -2.591, 8.157], [-7.213, -10.734, 8.157], [-8.068, -4.686, 8.539], [-8.068, -0.614, 8.539], [-8.068, -8.757, 8.539], [-8.97, -6.654, 8.666], [-8.97, -2.583, 8.666], [-8.97, -10.725, 8.666], [-4.57, -5.542, 8.838], [-4.57, -1.471, 8.838], [-4.57, -9.614, 8.838], [-5.438, -7.51, 9.104], [-5.438, -3.438, 9.104], [-5.438, -11.581, 9.104], [-6.306, -5.542, 9.371], [-6.306, -1.471, 9.371], [-6.306, -9.614, 9.371], [-1.915, -6.672, 9.524], [-1.915, -2.6, 9.524], [-1.915, -10.743, 9.524], [-2.776, -4.708, 9.83], [-2.789, -0.643, 9.801], [-2.774, -8.778, 9.795], [-3.654, -6.674, 10.073], [-3.662, -2.609, 10.089], [-3.649, -10.751, 10.048], [-9.005, -5.554, 10.252], [-9.005, -1.483, 10.237], [-9.006, -9.625, 10.242], [-0.141, -7.519, 10.422], [-0.131, -3.454, 10.4], [-0.13, -11.596, 10.429], [-0.992, -5.547, 10.75], [-0.982, -1.482, 10.706], [-0.984, -9.62, 10.735], [-6.322, -6.679, 10.959], [-6.313, -2.602, 10.947], [-6.339, -10.765, 10.942], [-7.174, -4.712, 11.249], [-7.18, -0.634, 11.226], [-7.183, -8.789, 11.26], [-8.084, -6.68, 11.464], [-8.087, -2.616, 11.417], [-8.09, -10.772, 11.459], [-3.682, -5.578, 11.669], [-3.716, -1.495, 11.662], [-3.678, -9.647, 11.621], [-4.534, -7.567, 11.833], [-4.548, -3.484, 11.895], [-4.538, -11.624, 11.839], [-5.432, -5.578, 12.172], [-5.463, -1.49, 12.24], [-5.412, -9.648, 12.055], [-1.068, -6.693, 12.302], [-1.055, -2.619, 12.265], [-1.054, -10.756, 12.299], [-1.899, -4.687, 12.539], [-1.875, -0.617, 12.445], [-1.9, -8.769, 12.484], [-2.819, -6.691, 12.879], [-2.787, -2.597, 12.773], [-2.798, -10.749, 12.763], [-8.094, -5.59, 13.069], [-8.138, -1.509, 12.961], [-8.247, -9.649, 12.929], [-9.068, -7.58, 13.066], [-9.06, -3.48, 13.063], [-9.075, -11.675, 13.092], [-0.086, -5.548, 13.331], [-0.123, -1.503, 13.332], [-0.186, -9.672, 13.522], [-12.565, -5.662, 14.854], [-7.927, -4.483, 15.116], [-13.513, -15.436, 14.586], [-11.324, -8.73, 15.052], [-7.328, -6.922, 14.927], [-10.489, -11.147, 15.167], [-16.134, -8.947, 13.78], [-8.682, -13.692, 15.055], [-14.388, -12.879, 14.296], [-13.9, -7.858, 14.698], [-9.985, -6.44, 15.347], [-15.222, -5.274, 14.44], [-13.251, -10.646, 14.842], [-8.504, -9.287, 15.302], [-11.923, -13.311, 15.133], [-6.826, -11.57, 14.875], [-10.803, -15.913, 15.24], [-6.357, -14.702, 14.199], [-14.404, -6.356, 16.941], [-10.088, -4.982, 17.379], [-15.498, -15.832, 16.662], [-13.291, -9.109, 17.076], [-8.851, -7.693, 17.3], [-12.225, -11.74, 17.2], [-7.753, -10.557, 17.292], [-11.179, -14.491, 17.33], [-6.776, -13.191, 17.022], [-11.814, -7.021, 17.226], [-7.154, -5.679, 17.262], [-12.872, -4.276, 17.12], [-10.525, -9.717, 17.309], [-15.92, -8.462, 16.902], [-9.475, -12.5, 17.21], [-14.891, -11.147, 17.127], [-8.359, -15.201, 17.197], [-13.917, -13.823, 17.074], [-11.839, -5.538, 19.4], [-7.493, -4.181, 19.4], [-12.926, -15.038, 19.4], [-10.753, -8.252, 19.4], [-16.185, -6.895, 19.4], [-9.666, -10.967, 19.4], [-15.099, -9.61, 19.4], [-8.58, -13.681, 19.4], [-14.012, -12.324, 19.4], [-13.469, -7.574, 19.4], [-9.123, -6.217, 19.4], [-14.556, -4.86, 19.4], [-12.383, -10.288, 19.4], [-8.036, -8.931, 19.4], [-11.296, -13.002, 19.4], [-6.95, -11.645, 19.4], [-10.21, -15.717, 19.4], [-15.642, -14.36, 19.4], [-13.549, -6.072, 21.616], [-9.203, -4.715, 21.616], [-14.636, -15.572, 21.616], [-12.463, -8.786, 21.616], [-8.117, -7.429, 21.616], [-11.376, -11.501, 21.616], [-7.03, -10.144, 21.616], [-10.29, -14.215, 21.616], [-15.722, -12.858, 21.616], [-10.833, -6.751, 21.616], [-16.266, -5.394, 21.616], [-11.92, -4.037, 21.616], [-9.746, -9.465, 21.616], [-15.179, -8.108, 21.616], [-8.66, -12.179, 21.616], [-14.092, -10.822, 21.616], [-7.573, -14.894, 21.616], [-13.006, -13.536, 21.616]]}, "structure_relaxed_by_DFT": {"cell_angstrom": [[-9.779, 0.0, 0.0], [0.0, -12.214, 0.0], [0.0, 0.0, 27.116]], "elements": ["B", "B", "B", "Os", "Os", "Os", "B", "B", "B", "B", "B", "B", "Os", "Os", "Os", "B", "B", "B", "B", "B", "B", "Os", "Os", "Os", "B", "B", "B", "B", "B", "B", "Os", "Os", "Os", "B", "B", "B", "B", "B", "B", "Os", "Os", "Os", "B", "B", "B", "B", "B", "B", "Os", "Os", "Os", "B", "B", "B", "B", "B", "B", "Os", "Os", "Os", "B", "B", "B", "B", "B", "B", "Os", "Os", "Os", "B", "B", "B", "B", "B", "B", "Os", "Os", "Os", "B", "B", "B", "B", "B", "B", "Os", "Os", "Os", "B", "B", "B", "B", "B", "B", "Os", "Os", "Os", "B", "B", "B", "B", "B", "B", "Os", "Os", "Os", "B", "B", "B", "Cu", "Cu", "Cu", "Cu", "Cu", "Cu", "Cu", "Cu", "Cu", "Au", "Au", "Au", "Au", "Au", "Au", "Au", "Au", "Au", "Cu", "Cu", "Cu", "Cu", "Cu", "Cu", "Cu", "Cu", "Cu", "Au", "Au", "Au", "Au", "Au", "Au", "Au", "Au", "Au", "Cu", "Cu", "Cu", "Cu", "Cu", "Cu", "Cu", "Cu", "Cu", "Au", "Au", "Au", "Au", "Au", "Au", "Au", "Au", "Au", "Cu", "Cu", "Cu", "Cu", "Cu", "Cu", "Cu", "Cu", "Cu", "Au", "Au", "Au", "Au", "Au", "Au", "Au", "Au", "Au"], "positions_angstrom": [[-8.04, -6.596, 5.5], [-8.04, -2.525, 5.5], [-8.04, -10.668, 5.5], [-8.819, -4.596, 5.911], [-8.819, -0.524, 5.911], [-8.819, -8.667, 5.911], [-9.694, -6.579, 5.973], [-9.694, -2.508, 5.973], [-9.694, -10.651, 5.973], [-5.363, -5.528, 6.166], [-5.363, -1.457, 6.166], [-5.363, -9.6, 6.166], [-6.279, -7.491, 6.41], [-6.279, -3.419, 6.41], [-6.279, -11.562, 6.41], [-7.074, -5.504, 6.522], [-7.074, -1.433, 6.522], [-7.074, -9.576, 6.522], [-2.782, -6.61, 6.831], [-2.782, -2.539, 6.831], [-2.782, -10.682, 6.831], [-3.68, -4.656, 7.118], [-3.68, -0.584, 7.118], [-3.68, -8.727, 7.118], [-4.489, -6.652, 7.223], [-4.489, -2.581, 7.223], [-4.489, -10.723, 7.223], [-0.12, -5.504, 7.437], [-0.12, -1.433, 7.437], [-0.12, -9.575, 7.437], [-1.039, -7.497, 7.566], [-1.039, -3.426, 7.566], [-1.039, -11.568, 7.566], [-1.864, -5.505, 7.938], [-1.864, -1.434, 7.938], [-1.864, -9.576, 7.938], [-7.213, -6.662, 8.157], [-7.213, -2.591, 8.157], [-7.213, -10.734, 8.157], [-8.068, -4.686, 8.539], [-8.068, -0.614, 8.539], [-8.068, -8.757, 8.539], [-8.97, -6.654, 8.666], [-8.97, -2.583, 8.666], [-8.97, -10.725, 8.666], [-4.57, -5.542, 8.838], [-4.57, -1.471, 8.838], [-4.57, -9.614, 8.838], [-5.438, -7.51, 9.104], [-5.438, -3.438, 9.104], [-5.438, -11.581, 9.104], [-6.306, -5.542, 9.371], [-6.306, -1.471, 9.371], [-6.306, -9.614, 9.371], [-1.915, -6.672, 9.524], [-1.915, -2.6, 9.524], [-1.915, -10.743, 9.524], [-2.776, -4.702, 9.832], [-2.784, -0.638, 9.804], [-2.775, -8.769, 9.798], [-3.654, -6.666, 10.072], [-3.661, -2.603, 10.079], [-3.644, -10.744, 10.043], [-9.014, -5.564, 10.229], [-9.013, -1.488, 10.215], [-9.014, -9.629, 10.225], [-0.16, -7.525, 10.39], [-0.146, -3.462, 10.383], [-0.144, -11.601, 10.399], [-0.994, -5.551, 10.731], [-0.985, -1.48, 10.695], [-0.985, -9.619, 10.726], [-6.33, -6.672, 10.961], [-6.325, -2.598, 10.937], [-6.341, -10.758, 10.938], [-7.183, -4.695, 11.258], [-7.184, -0.615, 11.23], [-7.182, -8.781, 11.283], [-8.079, -6.676, 11.442], [-8.077, -2.601, 11.402], [-8.086, -10.764, 11.435], [-3.707, -5.564, 11.671], [-3.731, -1.488, 11.663], [-3.707, -9.634, 11.616], [-4.55, -7.555, 11.833], [-4.561, -3.473, 11.873], [-4.547, -11.628, 11.815], [-5.439, -5.561, 12.192], [-5.469, -1.482, 12.241], [-5.418, -9.663, 12.09], [-1.106, -6.684, 12.292], [-1.087, -2.613, 12.246], [-1.097, -10.746, 12.293], [-1.908, -4.675, 12.497], [-1.887, -0.601, 12.42], [-1.926, -8.761, 12.463], [-2.839, -6.664, 12.879], [-2.806, -2.567, 12.802], [-2.831, -10.731, 12.767], [-8.144, -5.608, 13.023], [-8.142, -1.526, 12.953], [-8.25, -9.69, 12.947], [-9.105, -7.584, 13.004], [-9.079, -3.499, 12.999], [-9.112, -11.693, 13.015], [-0.117, -5.567, 13.365], [-0.153, -1.525, 13.347], [-0.196, -9.695, 13.495], [-12.489, -5.697, 14.824], [-7.878, -4.506, 14.996], [-13.487, -15.388, 14.593], [-11.355, -8.649, 15.011], [-7.217, -6.932, 14.735], [-10.554, -11.11, 15.072], [-16.084, -9.18, 13.88], [-8.738, -13.791, 15.033], [-14.469, -12.74, 14.361], [-13.969, -7.811, 14.705], [-9.888, -6.436, 15.35], [-15.125, -5.186, 14.496], [-13.231, -10.581, 14.848], [-8.535, -9.205, 15.262], [-11.921, -13.315, 15.078], [-7.054, -11.67, 14.915], [-10.772, -15.922, 15.166], [-6.344, -14.662, 14.235], [-14.46, -6.384, 16.986], [-10.264, -5.013, 17.348], [-15.576, -15.827, 16.817], [-13.399, -9.12, 17.079], [-8.935, -7.733, 17.29], [-12.283, -11.746, 17.134], [-7.859, -10.571, 17.236], [-11.25, -14.522, 17.261], [-6.838, -13.268, 17.031], [-11.876, -7.056, 17.103], [-7.224, -5.739, 17.146], [-12.925, -4.28, 17.02], [-10.566, -9.743, 17.227], [-15.994, -8.492, 16.815], [-9.537, -12.524, 17.104], [-14.971, -11.18, 17.027], [-8.44, -15.284, 17.113], [-13.944, -13.815, 16.99], [-11.798, -5.526, 19.296], [-7.452, -4.169, 19.296], [-12.884, -15.026, 19.296], [-10.711, -8.24, 19.296], [-16.144, -6.883, 19.296], [-9.625, -10.954, 19.296], [-15.058, -9.597, 19.296], [-8.538, -13.668, 19.296], [-13.971, -12.311, 19.296], [-13.428, -7.562, 19.296], [-9.082, -6.204, 19.296], [-14.514, -4.847, 19.296], [-12.341, -10.276, 19.296], [-7.995, -8.919, 19.296], [-11.255, -12.99, 19.296], [-6.909, -11.633, 19.296], [-10.168, -15.704, 19.296], [-15.601, -14.347, 19.296], [-13.508, -6.06, 21.512], [-9.162, -4.703, 21.512], [-14.594, -15.56, 21.512], [-12.421, -8.774, 21.512], [-8.075, -7.417, 21.512], [-11.335, -11.488, 21.512], [-6.989, -10.131, 21.512], [-10.248, -14.202, 21.512], [-15.681, -12.845, 21.512], [-10.792, -6.738, 21.512], [-16.224, -5.381, 21.512], [-11.878, -4.024, 21.512], [-9.705, -9.452, 21.512], [-15.138, -8.095, 21.512], [-8.618, -12.167, 21.512], [-14.051, -10.81, 21.512], [-7.532, -14.881, 21.512], [-12.965, -13.524, 21.512]]}, "run_times": ["search of a film's placings with PET-MAD (180 atoms): 190 s on 16 vCPUs (AMD EPYC).", "r²SCAN+rVV10 relaxation of a slab, 5 runs (72 to 180 atoms): 110 to 1,070 s each on 16 vCPUs (AMD EPYC, Intel Xeon)."]}